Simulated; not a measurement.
{"formula": "BaSrCaMgSi2O8", "space_group": "P3m1", "property": "surface energy and band edges", "of": {"face": "(0 0 0 1)", "terminations": ["half a plane of BaO2, with Si at 1.60 Å beneath it as cut", "half a plane of BaO2, with Si at 1.58 Å beneath it as cut"]}, "method": {"name": "r²SCAN on a slab", "program": "dft"}, "notes": ["The cut leaves half of one plane on each side, and a face that ends in a whole plane can have very different values.", "The cut breaks 23.2 Ba–O (2.77 to 3.15 Å), 3.9 Ca–O (2.26 Å) and 3.9 Sr–O (2.35 Å) bonds per nm², for the two new faces together.", "The slab's two sides differ, so its energy and stress are their means, and any pair of numbers is in the order of the terminations.", "The slab is bare and stoichiometric. A learned potential (PET-OMat) chose its cut.", "The remaining notes are on the crystal's structure and ground state.", "The gap in r²SCAN is typically 20 to 30% too narrow, by our tests."], "caution": "Some of these results are doubtful; see the notes after them.", "structure": {"cell": {"a": 5.463, "c": 6.908}, "sites": [["Ba", "1a", 0, 0, 0], ["Sr", "1b", "1/3", "2/3", 0.3441], ["Ca", "1c", "2/3", "1/3", 0.6645], ["Mg", "1a", 0, 0, 0.5009], ["Si", "1b", "1/3", "2/3", 0.7739], ["Si", "1c", "2/3", "1/3", 0.2262], ["O", "1b", "1/3", "2/3", 0.0046], ["O", "1c", "2/3", "1/3", 0.9923], ["O", "3d", 0.1747, 0.8253, 0.6783], ["O", "3d", 0.8247, 0.1753, 0.3231]], "relaxed_in": "r²SCAN", "starting_structure": "a calculated one from the Materials Project", "slab": {"atoms": 84, "thickness_A": 20.7, "surface_cell": {"a": 5.46, "b": 9.46, "gamma": 90.0}}}, "values": {"mean_surface_energy_J_per_m2": null, "ionisation_energy_eV": null, "electron_affinity_eV": null}, "ground_state": {"method": "r²SCAN", "program": "dft", "energy_above_hull_meV_per_atom": 14, "magnetic_order": "none"}, "notes_on_the_results": {"notes": ["As cut, the slab has an electric field inside, from a polar cut or from charge that passes between its sides, and it wasn't relaxed. Another termination of this face needn't have one. Such a field tilts a slab's levels, and makes its energy depend on its thickness. So its figures are unreliable, and none is given as a value."], "on_the_method": {"known_error": "None applies, since it gives no value."}}, "run_times": {"this_property": ["The learned potential PET-OMat, first guess at the structure, which DFT may not use (14 atoms): 9 s on 4 vCPUs (AMD EPYC).", "The learned potential PET-OMat, screening and relaxations of candidate slabs, 4 runs (at most 128 atoms): from 2.9 min (1 face) to 9.8 min (12 faces) on 16 vCPUs, summing to 21 min.", "r²SCAN relaxation in a fixed cell, 6 runs (cell with vacuum): from 23 s (56 atoms, 6 k-points, 7 steps) to 2.0 min (140 atoms, 6 k-points, 8 steps) on 16 vCPUs, summing to 6.1 min.", "r²SCAN single point, 12 runs: from 20 s (84 atoms, 4 k-points, cell with vacuum) to 17 min (140 atoms, 35 k-points, cell with vacuum) on 16 vCPUs, summing to 33 min.", "r²SCAN single point, 5 runs: from 17 s (14 atoms, 81 k-points) to 63 s (28 atoms, 48 k-points) on 4 vCPUs (Intel Xeon), summing to 3.5 min.", "r²SCAN single point with band energies, 3 runs (bands at 17 k-points, cell with vacuum): from 3.5 min (84 atoms, 9 k-points) to 10 min (140 atoms, 6 k-points) on 16 vCPUs (Intel Xeon), summing to 21 min.", "r²SCAN single point with band energies (14 atoms, 36 k-points, bands at 1 k-point): 12 s on 4 vCPUs (Intel Xeon).", "HSE06 single point with band energies (14 atoms, 36 k-points, bands at 1 k-point): 23 s on 16 vCPUs (Intel Xeon).", "HSE06 single point, 2 runs (4 k-points, cell with vacuum): 1.7 min (84 atoms) and 1.8 min (56 atoms) on 16 vCPUs.", "Together these used 23 vCPU-hours.", "These runs were for 4 cuts of its faces together."]}}